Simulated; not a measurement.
{"step": "RhCl(CO)2* → RhCl(CO)* + CO*", "covered_by": "Rh*, 16 in the cell, or 15.8 a nm²", "face": "RhAl(110)", "about": "Part of a network of reactions for the thermal atomic layer deposition of RhAl on itself. The slab was cut from the crystal at rev-vdW-DF2's lattice (a = 2.990 Å), and is 6.4 Å thick, with its lowest 50% of atoms held and Al and Rh outermost. In rev-vdW-DF2 it had the lowest surface energy of 8 endings of 5 low-index faces that aren't polar, each in its smallest cell, at chemical potentials midway between those of the film's equilibria with its two neighbouring solids. In rev-vdW-DF2's tests of this slab with Cl, CO and an adatom, a finer k-mesh than the energies' moved an energy of adsorption by up to 0.04 eV (2.3%), a wider cell (where the site was the same) by 0.009 eV (0.5%), and more held layers by 0.06 eV (3.7%), where the percentages are of those energies' mean size.", "method": "Plane-wave PAW DFT in our DFT code. rev-vdW-DF2 made the structures and vibrations, from starts that learned potentials proposed, and r²SCAN+rVV10, optB88-vdW and RPBE are single points on those structures. optB88-vdW is close kin to rev-vdW-DF2, so their agreement shows little. RPBE has no dispersion, so it binds large fragments too weakly, to the slab and to each other. A star marks what is adsorbed. Energies are electronic, with no zero-point energy unless they say so. PET-MAD ran with D3 dispersion. The slab is Al32Rh32, with its lowest 32 atoms held, in a cell of 1.01 nm² by 25 Å, with a dipole correction. Its k-mesh is 2×2 shifted for structures and 3×3 for energies, which are extrapolated from a Gaussian smearing of 0.2 eV. Each energy had a search for lower electronic states. rev-vdW-DF2's also tested for a magnet, and the other methods have spin only where it found one. In a bond or a structure the slab's atoms are marked (s) and the layer's (l), and z is from the slab's highest atom under the layer alone. Atoms count as bonded within 1.22 times the sum of their covalent radii plus 0.1 Å, and hollows of different stacking aren't told apart. Wavenumbers are with the slab held still, so by the reduced mass the stretch of a bond to one of its atoms is too low, by up to about half where that atom is much the lighter. The layer is held still too, so the stretch of a heavy atom's bond to one of its light atoms can be several times too low. The layer serves as the surface. Its atoms stay near their places in the lowest arrangement found in which all touch the slab, and none of the slab's moves by over about 1.8 Å. Each energy is taken against that layer alone. Whatever the equation names is added to the whole layer. Whether such a layer would form, or last at a process's temperature, isn't tested here. Each reactant and product is at its lowest found, in a cell of its own with the whole layer.", "the_layer_alone_in_rev-vdW-DF2": {"copies_by_their_bonds": {"Rh to 1 Al and 2 Rh": 6, "Rh to 2 Al and 1 Rh": 6, "Rh to 2 Al and 2 Rh": 4}, "contacts_of_bonding_length_between_copies": {"Rh–Rh": 44}}, "search": "The learned potential PET-MAD began 18 scans and 40 guesses with the bonds half made, and refined the lowest. DFT tried 3 of its lowest paths, and a lower one may exist. Moves between sites are taken to be faster than the step.", "known_errors": ["Against 15 barriers of small molecules on Ru, Rh, Ir and NiAl, derived from measurements (three are those of functionals that match molecular beams, one of them RPBE), the mean absolute error was 0.41 eV (46% of the mean size) in rev-vdW-DF2, 0.50 (55%) in r²SCAN+rVV10, 0.35 (39%) in optB88-vdW and 0.16 (18%) in RPBE. On average rev-vdW-DF2 put the 7 from the gas 0.56 eV (77%) too low, the 5 splittings on the surface 0.29 eV (31%) too low and the 3 recombinations 0.28 eV (22%) too high. In rev-vdW-DF2, 29 differences between them of over 0.2 eV (0.87 on average) were 58% off, and 86% had the right sign. So rev-vdW-DF2 missed our pass mark (0.2 eV and 25%, with differences under 50% off and 85% right in sign). RPBE met it. Trends between faces are barely tested. No measured case had a halogen, a precursor or a large ligand, or was on Mo or a silicide.", "In all 26 whole reactions that were checked against tabulated enthalpies (of metal halides, carbonyls and RuO₄), all four methods put the way from the gaseous precursor to the film too far uphill, by a mean 1.6 to 1.9 eV a molecule (47% to 57% of the mean size). Their spread doesn't show this error, and how it's shared among the steps is unknown.", "That check is of clean faces. Among spectators only two values were checked, water's binding among O on Ru and CO's barrier to burning among O on Rh (with 0.44 of a layer, against the measured 0.5), and the mean absolute error was 0.18 eV (20% of the mean size) in rev-vdW-DF2, 0.33 (37%) in r²SCAN+rVV10, 0.18 (21%) in optB88-vdW and 0.27 (30%) in RPBE. These are too few for a pass.", "A lower arrangement may exist. A fragment that is no step's reactant has seldom had such a start.", "Of 161 random states and tops on covered faces, a search twice as long from another seed found one lower by over 0.1 eV for 29 (18%), by 1.12 eV at most, and only a higher one for 25. It found one for 1 of the 2 that had none.", "In 14 random cases with no spin in the narrower cells, VASP's r²SCAN+rVV10 gave the saddles' heights over their two ends within 0.008 eV of this program's on average (1.0% of their mean size), and 0.04 eV at worst."], "outcome": "The top is a saddle that was converged on DFT's forces, with a negative curvature along its mode. DFT relaxations from its two sides gave the structures before and after it. Those could stop at 0.05 eV/Å, so either may be a shelf and no true minimum.", "top_above_the_reactants_eV": {"covered": {"rev-vdW-DF2": 0.22, "r²SCAN+rVV10": 0.22, "optB88-vdW": 0.2, "RPBE": 0.21, "range": "0.02 eV, 9% of their mean size (0.02 eV without RPBE)"}}, "top_above_the_free_molecule_eV": {"covered": {"rev-vdW-DF2": -3.8, "r²SCAN+rVV10": -4.32, "optB88-vdW": -3.81, "RPBE": -2.27, "range": "2.05 eV, 58% of their mean size (0.52 eV without RPBE)", "signs": "agree"}, "clean": {"rev-vdW-DF2": -3.15, "r²SCAN+rVV10": -3.49, "optB88-vdW": -3.11, "RPBE": -1.68}}, "rise_of_the_top_from_the_clean_face_eV": {"rev-vdW-DF2": -0.65, "r²SCAN+rVV10": -0.83, "optB88-vdW": -0.7, "RPBE": -0.6, "range": "0.23 eV, 33% of their mean size (0.18 eV without RPBE)", "signs": "agree"}, "rates": {"about": "By transition-state theory, at kT/h over the highest in free energy of the top and the two sides, with no tunnelling, diffusion or count of equivalent paths. Where two fragments meet, a constant is per site, and is to be multiplied by both coverages. The adsorbate's atoms vibrate harmonically on a rigid slab, with imaginary modes and those under 50 cm⁻¹ raised to that, which understates the entropy of what is loosely bound. They leave out the layer's own vibrations and the entropy of its arrangements. The products apart have no energy here, so no rise to them is counted.", "°C": [200, 300, 400], "forward": {"rev-vdW-DF2_zero_point_change_to_the_top_eV": -0.01, "rev-vdW-DF2_prefactor_over_the_top_at_300_°C_per_s": "7.2e+12", "log10_rate_constant_per_s": {"rev-vdW-DF2": [10.7, 11.1, 11.4], "r²SCAN+rVV10": [10.6, 11.0, 11.3], "optB88-vdW": [10.8, 11.2, 11.5], "RPBE": [10.7, 11.1, 11.4], "range": [0.2, 0.2, 0.2], "range_without_RPBE": [0.2, 0.2, 0.2]}}, "from_the_gas": {"about": "Of an ideal gas that is trapped at every collision, and then either leaves or takes this step, on 15 sites a nm².", "collisions_per_site_and_s_at_10_Pa": [5800.0, 5300.0, 4900.0], "log10_chance_per_collision": {"rev-vdW-DF2": [0.0, 0.0, 0.0], "r²SCAN+rVV10": [0.0, 0.0, 0.0], "optB88-vdW": [0.0, 0.0, 0.0], "RPBE": [0.0, 0.0, 0.0], "range": [0.0, 0.0, 0.0], "range_without_RPBE": [0.0, 0.0, 0.0]}}}, "in_rev-vdW-DF2": {"apart": {"RhCl(CO)2*": "Rh to 3 Rh; C to 1 Rh (×2); Cl to 1 Rh"}, "along_the_path": {"before": {"eV_against_the_top_on_the_structures_mesh": -0.2, "parting_Rh1–C4_Å": 2.02, "bonded": "Rh to 3 Rh; C to 1 Rh (×2); Cl to 1 Rh"}, "top": {"eV_against_the_top_on_the_structures_mesh": 0.0, "parting_Rh1–C4_Å": 2.67, "bonded": "Rh to 3 Rh; C to 1 Rh (×2); Cl to 1 Rh"}, "after": {"eV_against_the_top_on_the_structures_mesh": -0.28, "parting_Rh1–C4_Å": 3.36, "bonded": "Rh to 3 Rh; C to 1 Rh; C to 2 Rh; Cl to 1 Rh"}}, "at_the_top": {"bonds_to_the_slab_Å": {"Rh1–Rh(l)": [2.52, 2.67, 2.67], "C2–Rh(l)": [1.98], "C4–Rh(l)": [1.83], "Cl6–Rh(l)": [2.38]}, "own_bonds_Å": {"Rh1–C2": 1.96, "C2–O3": 1.18, "C4–O5": 1.16, "Rh1–Cl6": 2.4}, "bader_charge_e": -0.53, "bader_charges_e": {"Rh1": 0.32, "C2": 0.81, "O3": -1.07, "C4": 0.93, "O5": -1.09, "Cl6": -0.42}, "work_function_eV": {"the_layer_alone": 5.35, "with_it": 5.66}, "wavenumbers_cm-1": "87i 43 50 63 82 95 165 206 211 247 269 384 410 428 450 465 1797 1950", "structure_Å": "Rh1 0.00 0.00 4.07; C2 1.96 0.06 4.16; O3 2.75 0.00 5.03; C4 -0.07 -2.67 3.97; O5 -0.09 -3.16 5.02; Cl6 -2.36 -0.16 4.47; Rh(l) -0.92 0.48 1.77; Rh(l) 0.02 -1.98 2.27; Rh(l) 1.89 0.24 2.19; Rh(l) -3.30 -0.58 2.33"}}, "doubts": ["Some of these results are doubtful; see the notes after them."], "notes_on_the_results": {"doubts": ["RhCl(CO)2* moves distant atoms of the slab or the layer by up to 0.41 Å, so its energy may include a change of the face itself.", "The top moves distant atoms of the slab or the layer by up to 0.41 Å, so its energy may include a change of the face itself."]}, "run_times": ["a search for a fragment's layers with the learned potential PET-MAD (88 atoms): 1,387 s on 16 vCPUs (AMD EPYC).", "anneals by molecular dynamics, and relaxations with a learned potential, and not DFT (80 atoms): 131 s on one shared H100.", "relaxations with a learned potential, and not DFT (80 atoms): 2 s on one shared H100.", "rev-vdW-DF2 relaxation of a slab in our DFT code, 5 runs (80 atoms): 70 to 222 s each on 16 vCPUs (AMD EPYC).", "rev-vdW-DF2 single point on a slab in our DFT code, with a search for lower electronic states, 4 runs (80 to 86 atoms): 24 to 355 s each on 16 vCPUs (AMD EPYC, Intel Xeon).", "a search for a fragment's poses with the learned potential PET-MAD (86 atoms): 815 s on 16 vCPUs (AMD EPYC).", "a search for a step's saddles with the learned potential PET-MAD (86 atoms): 531 s on 16 vCPUs (AMD EPYC).", "rev-vdW-DF2 search for a saddle and its ends in our DFT code, with the learned potential PET-MAD choosing the steps (86 atoms): 582 s on 16 vCPUs (AMD EPYC).", "r²SCAN+rVV10 single point on a slab in our DFT code, with a search for lower electronic states, 2 runs (80 to 86 atoms): 124 to 278 s each on 16 vCPUs (Intel Xeon).", "optB88-vdW single point on a slab in our DFT code, with a search for lower electronic states, 2 runs (80 to 86 atoms): 48 to 67 s each on 16 vCPUs (Intel Xeon).", "RPBE single point on a slab in our DFT code, with a search for lower electronic states, 2 runs (80 to 86 atoms): 35 to 63 s each on 16 vCPUs (AMD EPYC).", "rev-vdW-DF2 force constants of an adsorbate by finite differences in our DFT code (86 atoms): 589 s on 16 vCPUs (Intel Xeon)."]}